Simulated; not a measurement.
{"formula": "La6MoO12", "space_group": "R-3", "property": "Raman spectrum", "method": {"name": "harmonic modes at Γ, from force constants, Born charges and Raman tensors by perturbation theory in r²SCAN, with Placzek's formula for a powder's areas at 532 nm and 300 K, off resonance", "program": "The DFT code, with our own scripts for the modes, their symmetries and their areas", "known_error": "In our tests on 40 insulators, half of 110 measured Raman lines were met within 1.4%, and nine in ten within 7%; the line of largest area was the one that is measured strongest in 8 of 10 crystals (whose spectra we took from memory), and no efficiency was set against a measured one."}, "notes": ["Strongest means of largest area. Widths aren't calculated, and a narrow line may stand taller.", "Only a few kinds of bond are examined in naming a mode's motion, so it may also stretch others.", "The remaining notes are on the crystal's structure and ground state.", "The gap in r²SCAN is typically 20 to 30% too narrow, by our tests."], "caution": "Some of these results are doubtful; see the notes after them.", "values": {"lines_allowed_by_symmetry": 18, "strongest_line_cm-1": 722, "strongest_line_percent_of_area": 28, "strongest_line_efficiency_1e-9_per_cm_per_sr": 410, "total_efficiency_1e-9_per_cm_per_sr": 1500, "lines": [{"frequency_cm-1": 84, "symmetry": "Eg", "area_percent_of_strongest": 17, "kinetic_energy_and_motion": "La 95%"}, {"frequency_cm-1": 107, "symmetry": "Ag", "area_percent_of_strongest": 3, "kinetic_energy_and_motion": "La 98%"}, {"frequency_cm-1": 120, "symmetry": "Eg", "area_percent_of_strongest": 6, "kinetic_energy_and_motion": "La 96%"}, {"frequency_cm-1": 126, "symmetry": "Ag", "area_percent_of_strongest": "<1", "kinetic_energy_and_motion": "La 98%"}, {"frequency_cm-1": 167, "symmetry": "Ag", "area_percent_of_strongest": 1, "kinetic_energy_and_motion": "La 76%, O 24%"}, {"frequency_cm-1": 177, "symmetry": "Eg", "area_percent_of_strongest": 16, "kinetic_energy_and_motion": "O 81%, La 19%; turns MoO₆ groups"}, {"frequency_cm-1": 209, "symmetry": "Ag", "area_percent_of_strongest": 7, "kinetic_energy_and_motion": "O 75%, La 25%; turns MoO₆ groups"}, {"frequency_cm-1": 216, "symmetry": "Eg", "area_percent_of_strongest": 9, "kinetic_energy_and_motion": "La 75%, O 25%"}, {"frequency_cm-1": 282, "symmetry": "Eg", "area_percent_of_strongest": 41, "kinetic_energy_and_motion": "O 95%; stretches La–O"}, {"frequency_cm-1": 287, "symmetry": "Ag", "area_percent_of_strongest": 29, "kinetic_energy_and_motion": "O 99%; stretches La–O"}, {"frequency_cm-1": 310, "symmetry": "Eg", "area_percent_of_strongest": 24, "kinetic_energy_and_motion": "O 93%; stretches La–O"}, {"frequency_cm-1": 365, "symmetry": "Ag", "area_percent_of_strongest": 11, "kinetic_energy_and_motion": "O 98%; stretches La–O"}, {"frequency_cm-1": 388, "symmetry": "Ag", "area_percent_of_strongest": 27, "kinetic_energy_and_motion": "O 100%; bends MoO₆ groups"}, {"frequency_cm-1": 401, "symmetry": "Eg", "area_percent_of_strongest": 39, "kinetic_energy_and_motion": "O 99%; bends MoO₆ groups"}, {"frequency_cm-1": 440, "symmetry": "Ag", "area_percent_of_strongest": 6, "kinetic_energy_and_motion": "O 99%; stretches La–O"}, {"frequency_cm-1": 479, "symmetry": "Eg", "area_percent_of_strongest": 22, "kinetic_energy_and_motion": "O 99%"}, {"frequency_cm-1": 568, "symmetry": "Eg", "area_percent_of_strongest": 2, "kinetic_energy_and_motion": "O 99%; stretches La–O"}, {"frequency_cm-1": 722, "symmetry": "Ag", "area_percent_of_strongest": 100, "kinetic_energy_and_motion": "O 100%; stretches Mo–O symmetrically"}], "optical_modes_by_where_symmetry_allows_them": {"Raman": "9Ag + 9Eg", "infrared": "9Au + 9Eu"}, "mean_electronic_permittivity": 4.58}, "structure": {"cell": {"a": 10.294, "c": 9.939}, "sites": [["La", "18f", 0.0482, 0.2566, 0.6486], ["Mo", "3a", 0, 0, 0], ["O", "18f", 0.0375, 0.2277, 0.4046], ["O", "18f", 0.0403, 0.1754, 0.8939]], "relaxed_in": "r²SCAN", "starting_structure": "a calculated one from the Alexandria database"}, "ground_state": {"method": "r²SCAN", "program": "dft", "energy_above_hull_meV_per_atom": 8, "magnetic_order": "none"}, "notes_on_the_results": {"notes": ["In the vibration at 722 cm⁻¹, with the largest move of an atom taken as 0.1 Å, the first-order changes of length include +0.10 Å for Mo–O (1.95 Å long) and −0.08 to 0.00 Å for La–O (2.33 to 2.76 Å long, and changing most at 2.57).", "For the three strongest lines, the sites with at least 15% of the kinetic energy are: O2 (100%) in the Ag line at 722 cm⁻¹; O1 (87%) in the Eg line at 282 cm⁻¹; O2 (93%) in the Eg line at 401 cm⁻¹. An element's sites are numbered in the structure's order.", "With a least direct gap of only 2.79 eV in r²SCAN, the Raman strengths are rough, and in our test a gap of 1.2 eV gave ZnO the wrong strongest line. They grow fast as a gap narrows, so any error in the gap shows in them, and a laser of 2.33 eV that is near the real gap, or above it, gives other strengths, by resonance.", "A separate calculation of its harmonic spectrum, by frozen waves, found no imaginary mode at its own wavevectors."]}, "run_times": {"this_property": ["r²SCAN DFPT Γ-point phonons, permittivity and Born charges with their ground state (19 atoms, 54 k-points, further k-points of its own for the field's response): 2.0 min on 4 vCPUs (Intel Xeon 6975P-C).", "r²SCAN DFPT Raman tensors and χ⁽²⁾ with their ground state (19 atoms, 4×4×4 k-mesh, further k-points of its own for the field's response): 83 s on 16 vCPUs (AMD EPYC).", "Together these used 30 vCPU-minutes."]}}